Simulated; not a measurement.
{"material": "amorphous Si₇₉Al₂₁ oxynitride with 27% N", "nominal_atomic_percent": {"Al": 7.87, "N": 16.89, "O": 45.66, "Si": 29.59}, "how_its_cells_were_made": "The learned potential PET-MAD-S 1.6 cooled 6 melts of about 100 atoms (starting temperature 4100 to 4400 K) at 90 to 96 K/ps, with its pressure corrected to DFT's, to 45% of their starting temperature, and then to 300 K in a few ps. VASP, in r²SCAN+rVV10 without spin, then relaxed each glass's atoms and volume at 0 K. Springs kept the hot anions from pairing. So fast a quench leaves more disorder than a real glass has, and the composition may really crystallise or unmix.", "cell": "Number 5 of 6. One cell's values scatter about the glass's.", "atoms_in_the_cell": {"Al": 8, "N": 16, "O": 46, "Si": 29}, "structure": {"method": "A learned potential's quench, last relaxed in r²SCAN+rVV10 by our DFT code.", "cubic_cell_side_angstrom": 10.973, "positions_angstrom": {"Al": [[10.31, 6.86, 2.97], [9.61, 8.6, 4.83], [2.89, 4.94, 6.03], [7.69, 9.93, 9.84], [0.04, 5.0, 8.21], [7.36, 5.52, 2.55], [8.25, 6.84, 8.92], [10.93, 0.76, 5.53]], "N": [[4.13, 7.99, 3.82], [4.2, 1.08, 7.21], [1.77, 4.97, 4.58], [4.4, 5.76, 5.42], [6.55, 0.2, 8.92], [1.87, 3.3, 2.5], [9.51, 1.15, 6.58], [5.23, 7.42, 1.3], [0.47, 8.64, 7.78], [6.5, 2.58, 10.89], [10.8, 0.62, 1.1], [6.29, 9.6, 3.59], [1.27, 5.91, 6.91], [3.45, 5.59, 2.51], [2.39, 0.93, 2.23], [2.26, 8.48, 6.08]], "O": [[0.58, 5.82, 2.29], [10.67, 1.4, 9.07], [1.2, 5.07, 9.52], [8.64, 2.21, 1.51], [7.76, 6.54, 1.22], [10.74, 9.88, 5.43], [1.7, 0.14, 10.08], [3.49, 3.7, 6.97], [4.09, 9.86, 1.9], [8.79, 5.79, 3.6], [6.79, 1.18, 6.43], [10.48, 9.77, 10.22], [8.89, 7.33, 5.84], [6.31, 1.25, 2.34], [0.37, 1.62, 4.16], [6.8, 6.75, 9.79], [0.13, 7.15, 4.61], [6.8, 3.93, 2.29], [2.11, 2.14, 8.41], [9.56, 5.94, 8.45], [2.6, 7.25, 8.74], [7.05, 8.97, 0.12], [8.07, 9.82, 5.63], [8.84, 8.53, 9.0], [1.98, 9.56, 3.57], [8.34, 0.5, 10.58], [4.86, 4.95, 0.13], [1.6, 9.48, 1.03], [8.26, 2.41, 8.72], [1.57, 0.18, 6.41], [5.72, 9.86, 6.61], [6.02, 6.12, 3.66], [2.73, 6.56, 0.22], [0.34, 7.4, 10.11], [2.83, 1.87, 4.85], [6.34, 7.66, 5.72], [9.52, 8.38, 3.13], [10.09, 4.96, 5.61], [7.33, 5.24, 5.8], [3.78, 10.4, 5.09], [4.59, 3.0, 9.19], [3.95, 2.6, 0.75], [1.49, 2.59, 10.87], [10.53, 3.46, 7.65], [8.34, 10.61, 1.98], [8.04, 0.85, 4.2]], "Si": [[6.51, 9.22, 5.33], [5.05, 8.74, 2.55], [1.83, 4.95, 2.88], [0.99, 9.56, 6.48], [1.2, 1.61, 9.62], [4.08, 6.12, 0.99], [2.51, 10.23, 2.15], [3.61, 2.53, 8.0], [7.2, 0.05, 3.02], [0.62, 10.49, 0.21], [7.3, 1.56, 9.73], [1.81, 1.93, 3.52], [9.21, 0.73, 1.13], [5.77, 0.32, 7.4], [8.78, 5.83, 5.28], [3.19, 0.69, 5.89], [1.76, 7.47, 7.39], [6.71, 7.41, 0.34], [1.72, 6.51, 9.96], [4.28, 6.28, 3.79], [7.05, 2.52, 1.58], [2.42, 2.33, 1.2], [4.96, 3.34, 10.72], [0.53, 5.76, 5.36], [3.06, 9.0, 4.65], [6.04, 6.12, 5.37], [8.13, 0.59, 5.78], [9.7, 2.15, 7.99], [10.55, 8.53, 9.24]]}}, "density": {"method": "The volume that VASP's r²SCAN+rVV10 gave after the learned potential's quench.", "known_error": "It was 4% from the measured density (root mean square) in 45 oxide glasses and dense films.", "g_per_cm3": 2.5}, "thermal_conductivity": {"method": "Calculated by the harmonic theory of Allen and Feldman, in r²SCAN+rVV10 without spin, by our plane-wave PAW DFT code. That relaxed the cell's atoms again at its volume, to 0.003 eV/Å, and found its force constants by perturbation theory, at 500 eV and Γ. They were interpolated to 4×4×4 wavevectors, with the long-ranged forces of the Born charges. A mode's diffusivity sums its couplings to the others by the heat flux, and we gave that sum's delta function a Gaussian's standard deviation of 1.6 meV, which is four spacings of the lower half of the modes. The modes have Bose–Einstein statistics, and the structure is frozen at every temperature. Anharmonicity, the long free paths of sound waves, any electrons' heat and a film's interfaces are left out.", "known_error": "It usually reads low, and it failed its check on films. For about 55 bulk oxide glasses at room temperature, it gave a median 0.8 of the measured value, and 0.65 to 1.1 for eight in ten. About a quarter of those were measured as diffusivities, which we multiplied by our own heat capacities. For 19 oxide and nitride films the median was 0.8 too, but that range was 0.5 to 1.6, and it predicted the changes between one laboratory's films no better than assuming none. In–Zn and In–Ga–Zn oxides read 0.45 to 0.75, and no oxide of Hf or Zr could be checked. Other temperatures are nearly unchecked, and the cold values can be much lower still, as Si₃N₄'s was at 100 K.", "at_300_k_w_per_m_k": 0.939, "along_x_y_and_z_at_300_k_w_per_m_k": [0.947, 0.854, 1.01], "by_temperature_w_per_m_k": {"100 K": 0.409, "150 K": 0.605, "200 K": 0.749, "250 K": 0.857, "300 K": 0.939, "400 K": 1.05, "500 K": 1.12, "600 K": 1.17}}, "dielectric_response": {"method": "Perturbation theory in r²SCAN+rVV10 by our DFT code, on a shifted 2×2×2 mesh, with the ions' part from the harmonic modes at Γ. One soft mode can dominate that part in a cell.", "known_error": "These weren't themselves checked against measurements. In 356 oxide cells both constants were a median 2% above those of a method in VASP, whose static constant erred by about 25% against measured oxides. That one was 1.6 to 1.8 times too high for five of nine films with much La or Zr, and only 0.4 to 0.6 of the four highest measured constants, those of Nb₂O₅, SrTa₂O₆, LaLuO₃ and a bismuth borate.", "electronic_dielectric_constant": 2.63, "static_dielectric_constant": 5.5, "mean_born_charges_e": {"Al": 2.66, "N": -2.07, "O": -1.72, "Si": 3.13}}, "run_times": ["r²SCAN+rVV10 relaxation, perturbation theory with a field and Allen–Feldman sums in our DFT code (99 atoms): 385 s on 16 vCPUs (AMD EPYC)."]}